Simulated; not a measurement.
{"formula": "V2O5", "space_group": "Pmmn", "property": "relaxed structure and ground state", "method": {"name": "PBE", "program": "dft", "in_general": "The crystal is relaxed with density functional theory in a plane-wave PAW code, using PBE, a GGA functional, with spin. DFT starts from a learned potential's guess (PET-MAD or PET-OMat) where that lies near the starting structure, and from the starting structure too where the guess goes far. A few collinear magnetic orders are tried wherever a moment survives, and the relaxation keeps the starting symmetry unless such an order lowers it. All this is at 0 K, for perfectly ordered crystals, without zero-point energy, spin–orbit coupling, a Hubbard U or long-range dispersion forces."}, "values": {"volume_Å3_per_atom": 14.37, "density_g_per_cm3": 3.0, "formation_energy_eV_per_atom": -2.292, "band_gap_eV": 2.06, "least_direct_gap_eV": 2.35, "magnetic_order": "none"}, "structure": {"origin_choice": 2, "cell": {"a": 3.566, "b": 11.506, "c": 4.902}, "sites": [["V", "4e", 0.25, 0.1016, 0.109], ["O", "2a", 0.25, 0.25, 1.0007], ["O", "4e", 0.25, 0.106, 0.4312], ["O", "4e", 0.25, 0.5686, 0.9919]], "relaxed_in": "PBE", "starting_structure": "a measured one from the Crystallography Open Database", "before_relaxation": {"space_group": "Pmmn", "origin_choice": 2, "cell": {"a": 3.564, "b": 11.512, "c": 4.368}, "sites": [["V", "4e", 0.25, 0.1012, 0.1083], ["O", "2a", 0.25, 0.25, 0.999], ["O", "4e", 0.25, 0.1043, 0.469], ["O", "4e", 0.25, 0.5689, 0.997]]}}, "measured": ["Measured at 292 K: a = 3.564 Å, b = 11.512 Å and c = 4.368 Å (Enjalbert and Galy, Acta Crystallographica C, 1986; COD 2020756). The relaxed volume is 12.2% larger. In the measured cell, the relaxed fractional coordinates put every atom within 0.17 Å of its measured place."], "notes_on_the_results": {"notes": ["Relaxed V₂O₅: space group Pmmn, 14 atoms in the primitive cell, 14.37 Å³ per atom, 3.00 g/cm³", "Neighbours: V has 5 O (1 at 1.58 and 4 at 1.79 to 2.04 Å) [distorted VO₅ square pyramid]. O1 has 2 V at 1.79 Å (145° apart). O2 has 1 V at 1.58 Å. O3 has 3 V (2 at 1.89 and 1 at 2.04 Å). The shortest V–V distance is 3.13 Å.", "The strongest bonds, judged by their lengths, form layers, and the shortest contact between those is O–O at 3.10 Å.", "Formation energy: −2.292 eV per atom, from bcc V (space group Im-3m) and O₂ molecules.", "Magnetism: no moments survive from a start with parallel spins.", "Band gap (PBE): 2.06 eV, indirect, from a point near k = (0.39, 0.31, 0.5) to Γ. The least direct gap is 2.35 eV, at a point near k = (0, 0, 0.38). Here k is in the reciprocal axes of the conventional cell."]}, "run_times": {"this_calculation": ["PBE single point (14 atoms, 60 k-points, spin-polarised): 18 s on 4 vCPUs (Intel Xeon).", "PBE relaxation (14 atoms, 60 k-points, 9 steps): 20 s on 4 vCPUs (AMD EPYC).", "PBE relaxation (14 atoms, 216 k-points, 2 steps): 12 s on 16 vCPUs (Intel Xeon).", "PBE single point with band energies, 3 runs (14 atoms, 48 k-points): from 5 s (bands at 10 k-points) to 20 s (bands at 87 k-points) on 4 vCPUs, summing to 32 s.", "Together these used 7.9 vCPU-minutes."]}}